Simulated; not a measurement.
{"formula": "BaMn2O(PO4)2", "space_group": "C2", "property": "pair of antisites", "of": {"defect": "Ba and Mn on each other's sites", "charge": 0}, "method": {"name": "r²SCAN+U (U = 1.7 eV on Mn) supercell, relaxed in a fixed cell", "program": "dft", "known_error": "It wasn't checked against measurement; in our tests larger cells changed it by up to 0.52 eV, and may change it by more where the two atoms aren't neighbours or leave their sites."}, "notes": ["Only the neutral defect was calculated, though in a crystal with a gap a charged one may cost less.", "The remaining notes are on the crystal's structure and ground state.", "In our tests on oxides, the gap in r²SCAN with a U missed measured ones by 0.5 eV on average, and was about as often too wide as too narrow.", "r²SCAN+U can choose the wrong magnetic order, or give one to a crystal that really has none."], "caution": "The crystal's structure or ground state is in some doubt; see the notes after the results.", "values": {"energy_to_exchange_two_nearby_atoms_eV": null}, "structure": {"cell": {"a": 8.942, "b": 4.941, "c": 8.478, "beta": 94.84}, "sites": [["Ba", "2a", 0, 0, 0], ["Mn", "4c", 0.1456, 0.4986, 0.6187], ["P", "4c", 0.1659, 0.4821, 0.2549], ["O", "2b", 0, 0.6779, 0.5], ["O", "4c", 0.0061, 0.4435, 0.7853], ["O", "4c", 0.2126, 0.3465, 0.4185], ["O", "4c", 0.2009, 0.787, 0.2568], ["O", "4c", 0.2527, 0.8309, 0.8671]], "relaxed_in": "r²SCAN+U (U = 1.7 eV on Mn)", "starting_structure": "a calculated one from the Materials Project"}, "ground_state": {"method": "r²SCAN+U", "program": "dft", "energy_above_hull_meV_per_atom": 30, "magnetic_order": "ferromagnetic", "kind_of_order_is_decided_in_this_method": false}, "notes_on_the_results": {"notes": ["Its energy isn't settled. Of the 28 atoms over 5.0 Å away, it moves 1 by more than the 0.5 Å that is allowed. The largest such move is O's 0.83 Å, so the supercell may be too small for it, or the crystal unstable. With both atoms back on their own sites, the supercell doesn't return to the crystal's state, but stays 6.39 eV above it. In a supercell of 84 atoms that repeats every 10.2 Å, the calculation gave 3.00 eV for the exchange of Ba–Mn (4.35 Å). Relaxed again without the swap, the supercell stays 6.39 eV above the undistorted crystal, so the swap is set against the undistorted one, with only 0.05 eV taken off for that. A lone swap's energy in this crystal may be very different, so nothing here counts as a value. A learned potential (PET-OMat) gave DFT its first guess.", "The remaining notes are on the crystal's structure and ground state.", "The magnetic order is undecided, since the lowest states are too close to rank with confidence."]}, "run_times": {"this_property": ["The learned potential PET-OMat, relaxations of a supercell with an antisite pair (84 atoms, 2 defect positions): 3.4 min on 16 vCPUs (AMD EPYC).", "r²SCAN+U relaxation in a fixed cell, 4 runs (84 atoms, 8 k-points, spin-polarised): from 1.9 min (7 steps) to 5.5 min (16 steps) on 16 vCPUs (AMD EPYC), summing to 13 min.", "r²SCAN+U single point, 6 runs (spin-polarised): from 23 s (14 atoms, 108 k-points) to 2.1 min (84 atoms, 18 k-points) on 16 vCPUs (AMD EPYC), summing to 7.2 min.", "r²SCAN+U single point (14 atoms, 48 k-points, spin-polarised): 35 s on 4 vCPUs (AMD EPYC).", "Together these used 6.3 vCPU-hours.", "Its runs, timed or not, include those on the perfect crystal."]}}